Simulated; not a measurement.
{"formula": "HgCd2SeS2", "space_group": "Cmc2_1", "property": "relaxed structure and formation energy", "method": {"name": "r²SCAN+rVV10", "program": "dft", "known_error": "On compounds with a large volume per atom in our tests, it missed measured formation enthalpies by 0.06 eV per atom and volumes by 1.7% on average. Its competing phases and elements may have used any of our builds. Put on one zero, their energies agreed within 0.13 meV per atom in nine of ten, but about one magnetic run in fifty ended in another state."}, "notes": ["A learned potential took the relaxation's first steps, and DFT finished it. No distortion of lower symmetry was looked for, except any that an order of spins or orbitals brings, so the crystal may be unstable against one.", "The values with spin–orbit coupling rest on a further run, with no atom moved. All the others leave it out.", "The hull is built from a list of measured and predicted phases of these elements, in the same method. Most of those were relaxed by a learned potential and then loosely by DFT, which in a few left the potential's cell as it was.", "Our list of phases has no other structure of this formula, so none was compared.", "Without spin–orbit coupling, a narrow gap in r²SCAN+rVV10 of a compound of Sb, Te, Hg or Tl can be too wide as well as too narrow."], "values": {"formation_energy_eV_per_atom": -0.579, "energy_above_hull_meV_per_atom": 29, "cohesive_energy_eV_per_atom": 2.62, "band_gap_eV": 0.81, "gap_is_direct": true, "least_direct_gap_eV": 0.81, "density_g_per_cm3": 5.98, "volume_Å3_per_atom": 26.3, "magnetic_order": "none", "formation_energy_with_spin_orbit_eV_per_atom": -0.582, "band_gap_with_spin_orbit_eV": 0.78, "least_direct_gap_with_spin_orbit_eV": 0.78, "dimensions_of_bonding": 3, "is_polar": true, "nearest_neighbours_Å": {"Cd–S": 2.53, "Hg–S": 2.56, "Cd–Se": 2.64}, "neighbours": {"Hg": "2 S at 2.56 Å and 2 Se at 2.65 and 2.67 Å [HgS₂Se₂ tetrahedron, angles 106 to 114°]", "Cd": "3 S (2 at 2.53 and 1 at 2.54 Å) and 1 Se at 2.64 Å [CdS₃Se tetrahedron]", "Se": "2 Cd at 2.64 Å and 2 Hg at 2.65 and 2.67 Å", "S": "3 Cd (2 at 2.53 and 1 at 2.54 Å) and 1 Hg at 2.56 Å"}, "lowest_mixture_of_other_formulas": [{"formula": "CdS", "space_group": "P6_3mc", "share_of_atoms": 0.667, "formation_energy_eV_per_atom": -0.786, "structure_is_from": "the Materials Project"}, {"formula": "HgSe", "space_group": "P3_221", "share_of_atoms": 0.333, "formation_energy_eV_per_atom": -0.254, "structure_is_from": "the Materials Project"}], "energy_above_that_mixture_meV_per_atom": 29}, "structure": {"cell": {"a": 12.623, "b": 7.278, "c": 6.87}, "sites": [["Hg", "4a", 0, 0.1774, 0], ["Cd", "8b", 0.1722, 0.3383, 0.4831], ["Se", "4a", 0, 0.1718, 0.6115], ["S", "8b", 0.1696, 0.3363, 0.114]], "relaxed_in": "r²SCAN+rVV10", "before_relaxation": {"source": "a calculated one from the Alexandria database", "space_group": "Cmc2_1", "cell": {"a": 12.814, "b": 7.396, "c": 6.967}, "sites": [["Hg", "4a", 0, 0.1774, 0], ["Cd", "8b", 0.1722, 0.3384, 0.4834], ["Se", "4a", 0, 0.1719, 0.6111], ["S", "8b", 0.1698, 0.3367, 0.114]]}}, "notes_on_the_results": {"notes": ["Through its 2 Se and 2 S, Hg shares corners with 2 Hg (Hg–Se–Hg 108°) and 10 Cd. Through its 1 Se and 3 S, Cd shares corners with 5 Hg and 7 Cd (Cd–S/Se–Cd 109 to 111°).", "The formation energy is relative to solid Hg, hcp Cd, trigonal Se and orthorhombic S₈.", "The HgSe in the mixture lies 24 meV per atom below its usual form, which is in space group F-43m (COD 9000047).", "No moments survive from a start with parallel spins.", "The band gap is direct, at Γ."]}, "run_times": {"relaxation_and_ground_state": ["The learned potential PET-MAD, first guess at the structure, which DFT may not use (12 atoms): 7 s on 4 vCPUs (AMD EPYC).", "r²SCAN+rVV10 single point, 4 runs (12 atoms): from 9 s (36 k-points) to 27 s (120 k-points) on 4 vCPUs (AMD EPYC), summing to 82 s.", "r²SCAN+rVV10 relaxation (12 atoms, 72 k-points, 5 steps): 19 s on 16 vCPUs (AMD EPYC).", "r²SCAN+rVV10 single point with band energies (12 atoms, 72 k-points, bands at 84 k-points): 18 s on 16 vCPUs (AMD EPYC).", "r²SCAN+rVV10 single point with band energies (12 atoms, 72 k-points, bands at 4 k-points): 12 s on 4 vCPUs (AMD EPYC).", "r²SCAN+rVV10+SOC single point with band energies (12 atoms, 36 k-points, bands at 9 k-points): 20 s on 16 vCPUs (AMD EPYC).", "Together these used 22 vCPU-minutes."]}}